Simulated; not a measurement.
{"formula": "KGd(SO4)2", "space_group": "P-1", "property": "band gap", "method": {"name": "HSE06, without phonons or spin–orbit coupling", "program": "dft", "known_error": "In our tests on 19 crystals other than halides to which it gave over 6 eV, HSE06 missed the measured gap, mostly an edge of absorption, by 0.65 eV on average, and was usually too narrow."}, "notes": ["The least direct gap is taken within one spin.", "HSE06 with spin–orbit coupling isn't set up here for magnets.", "Coordinates of k are in the reciprocal axes of the conventional cell.", "The remaining notes are on the crystal's structure and ground state.", "r²SCAN can choose the wrong magnetic order, or give one to a crystal that really has none."], "caution": "The crystal's structure or ground state is in some doubt; see the notes after the results.", "structure": {"cell": {"a": 5.453, "b": 6.844, "c": 8.771, "alpha": 97.27, "beta": 92.52, "gamma": 89.27}, "sites": [["K", "2i", 0.2521, 0.338, 0.2999], ["Gd", "2i", 0.2108, 0.1939, 0.7759], ["S", "2i", 0.2553, 0.822, 0.434], ["S", "2i", 0.2628, 0.7228, 0.9476], ["O", "2i", 0.041, 0.6873, 0.4282], ["O", "2i", 0.1059, 0.677, 0.0711], ["O", "2i", 0.1876, 0.9652, 0.3265], ["O", "2i", 0.1729, 0.9051, 0.8904], ["O", "2i", 0.254, 0.5603, 0.8195], ["O", "2i", 0.3068, 0.9169, 0.5914], ["O", "2i", 0.4742, 0.7048, 0.3818], ["O", "2i", 0.48, 0.2503, 0.9919]], "relaxed_in": "r²SCAN", "starting_structure": "a guess, made by putting other elements into another crystal's structure, and relaxing or resizing it with learned potentials"}, "values": {"band_gap_eV": 7.38, "gap_type": "indirect", "valence_top_at": "zone-boundary point k = (0, 0, 0.5)", "conduction_bottom_at": "zone-boundary point k = (0.5, 0, 0)", "least_direct_gap_eV": 7.42, "least_direct_gap_at": "zone-boundary point k = (0.5, 0, 0)", "band_gap_with_spin_orbit_eV": null}, "ground_state": {"method": "r²SCAN", "program": "dft", "energy_above_hull_meV_per_atom": 0, "band_gap_eV": 4.48, "magnetic_order": "ferromagnetic", "kind_of_order_is_decided_in_this_method": false}, "notes_on_the_results": {"notes": ["Both edges belong to the majority spin.", "The remaining notes are on the crystal's structure and ground state.", "The magnetic order is undecided, since the lowest states are too close to rank with confidence."]}, "run_times": {"this_property": ["HSE06 single point with band energies (24 atoms, 18 k-points, bands at 9 k-points, spin-polarised): 25 s on 16 vCPUs (AMD EPYC)."]}}